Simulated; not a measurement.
{"formula": "CsSnI3", "space_group": "Pnma", "property": "the band gap in LAK, TASK, mTASK or HLE17, semilocal stand-ins for a hybrid", "method": {"name": "a meta-GGA made for gaps, starting from the crystal as relaxed in r²SCAN+rVV10", "program": "VASP 6.6.1", "settings": {"functional": "mTASK"}, "run_in": "mTASK", "in_general": "Each meta-GGA is self-consistent on the ground state's structure and magnetic order, without spin–orbit coupling. Against measured gaps, our mean signed errors for s–p semiconductors and for insulators over 4.5 eV were: TASK +0.1 and −0.5 eV, mTASK +0.4 and +0.5, LAK −0.2 and −2.4, HLE17 −0.3 and −1.7, and r²SCAN −0.6 and −2.5. All were low for oxides with empty d shells, and TASK averaged −0.7 in oxides and fluorides. VASP gives the levels, and our own scripts find the band edges. Any check in GPAW calls Libxc through a wrapper of our own for LAK and HLE17, and makes some of its PAW files afresh.", "caveats": ["Two forms have this group. This is the yellow one, and the black perovskite is calculated apart."]}, "values": {"band_gap_in_mTASK_in_eV": 3.2, "excess_of_the_least_direct_gap_over_the_band_gap_in_mTASK_in_eV": 0.07}, "structure": {"cell": {"a": 10.393, "b": 4.711, "c": 17.707}, "sites": [["Cs", "4c", 0.0856, 0.25, 0.1694], ["Sn", "4c", 0.3442, 0.25, 0.9383], ["I", "4c", 0.204, 0.25, 0.791], ["I", "4c", 0.3349, 0.25, 0.4993], ["I", "4c", 0.4678, 0.25, 0.1183]], "relaxed_in": "r²SCAN+rVV10", "starting_structure": "a measured one from the Crystallography Open Database"}, "notes_on_the_results": {"notes": ["Band gap in mTASK, by VASP, on the structure that r²SCAN+rVV10 gave: 3.20 eV, indirect, from a point near k = (0, 0.17, 0) to the zone-boundary point k = (0.5, 0, 0.5). The least direct gap is 3.27 eV, at a point near k = (0.34, 0, 0). Here k is in the reciprocal axes of the conventional cell.", "Band gap in r²SCAN+rVV10 itself, by our DFT code in the ground state: 2.30 eV, indirect, from a point near k = (0, 0.17, 0) to a point near k = (0.46, 0, 0)."]}, "run_times": {"this_calculation": ["VASP, mTASK ground state and band-edge search (20 atoms, 12 k-points): 20 min on 16 vCPUs (AMD EPYC)."]}}